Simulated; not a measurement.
{"formula": "Ag4CdGe2S7", "space_group": "Cc", "property": "band gap under pressure", "method": {"name": "r²SCAN, from cells of slightly less and more volume with the shape and atoms relaxed, at 0 K", "program": "dft", "known_error": "In our tests of r²SCAN on nine mostly stiff crystals without moments, the gap's dE/d ln V was on average 1.0 eV from the measured one and its dE/dP 7 meV per GPa, though a soft crystal's error per GPa can be many times that."}, "notes": ["The remaining notes are on the crystal's structure and ground state.", "r²SCAN puts Cu's and Ag's filled d levels too high, so such a compound's gap is typically 0.6 to 1.1 eV too narrow, and can close."], "caution": "Some of these results are doubtful; see the notes after them.", "values": {"gap_slope_with_pressure_meV_per_GPa": null, "gap_slope_with_log_volume_eV": null, "least_direct_gap_slope_with_log_volume_eV": -2.89, "hydrostatic_bulk_modulus_GPa": 52.3}, "structure": {"cell": {"a": 17.572, "b": 6.835, "c": 10.584, "beta": 93.32}, "sites": [["Ag", "4a", 0, 0.118, 0], ["Ag", "4a", 0.0673, 0.2994, 0.3559], ["Ag", "4a", 0.2172, 0.3154, 0.075], ["Ag", "4a", 0.2752, 0.1696, 0.4548], ["Cd", "4a", 0.4269, 0.1694, 0.1663], ["Ge", "4a", 0.1375, 0.1798, 0.7113], ["Ge", "4a", 0.3484, 0.3284, 0.7854], ["S", "4a", 0.0455, 0.3249, 0.8144], ["S", "4a", 0.1092, 0.1254, 0.1665], ["S", "4a", 0.1634, 0.3412, 0.5412], ["S", "4a", 0.2438, 0.1728, 0.8575], ["S", "4a", 0.3178, 0.3588, 0.2559], ["S", "4a", 0.3892, 0.1855, 0.6134], ["S", "4a", 0.4391, 0.2927, 0.9386]], "relaxed_in": "r²SCAN", "starting_structure": "a calculated one from the Materials Project"}, "ground_state": {"method": "r²SCAN", "program": "dft", "energy_above_hull_meV_per_atom": 2, "band_gap_eV": 1.14, "magnetic_order": "none"}, "notes_on_the_results": {"notes": ["With 2% less and more volume (steps of 0.02 in ln V), and the shape and atoms relaxed, the pressure changes by +1.06 and −1.03 GPa, which is a bulk modulus of 52.3 GPa. Each 1% of volume changes a by 0.31%, b by 0.47% and c by 0.23%, and the angles too.", "The r²SCAN gap changes by +61 meV when squeezed and by −51 meV when stretched. Those make no single slope. The squeezed side alone gives a dE/d ln V of −3.03 eV and the stretched side −2.53, and neither counts as a result.", "The least direct gap changes by +62 meV when squeezed and by −54 meV when stretched, so its dE/d ln V is −2.89 eV and its dE/dP is 55.2 meV per GPa."]}, "run_times": {"this_property": ["r²SCAN relaxation in a fixed cell, 9 runs (28 atoms, 72 k-points): from 67 s (2 steps) to 8.1 min (8 steps) on 16 vCPUs (AMD EPYC), summing to 42 min.", "r²SCAN single point with band energies, 3 runs (28 atoms, 24 k-points, bands at 28 k-points): 25 to 67 s each on 16 vCPUs (AMD EPYC), summing to 2.1 min.", "Together these used 12 vCPU-hours."]}}